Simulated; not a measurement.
{"formula": "Zn3Al2Cr12Se24", "space_group": "I-4m2", "property": "band gap", "method": {"name": "HSE06, without phonons or spin–orbit coupling", "program": "dft", "known_error": "In our tests on 44 magnetic insulators of 3d metals, HSE06 missed the measured gap, mostly an edge of absorption, by 0.7 eV on average, and was usually too wide."}, "notes": ["Whether the gap is direct is left open, since the calculated cell is nearly 3 copies of a smaller one, whose bands it folds together.", "HSE06 can open a false gap in a magnetic chalcogenide, pnictide or intermetallic compound of V, Cr, Fe, Co or Ni that is really a metal, or make a real gap far too wide: in one of our tests three times the measured one.", "The remaining notes are on the crystal's structure and ground state.", "r²SCAN can choose the wrong magnetic order, or give one to a crystal that really has none."], "values": {"band_gap_eV": 1.25, "gap_type": null, "least_direct_gap_eV": null}, "structure": {"cell": {"a": 7.442, "c": 31.547}, "sites": [["Zn", "2a", 0, 0, 0], ["Zn", "4f", 0, 0.5, 0.0829], ["Al", "4e", 0, 0, 0.3312], ["Cr", "8i", 0.2379, 0, 0.7928], ["Cr", "8i", 0.2465, 0, 0.1266], ["Cr", "8i", 0.2498, 0, 0.4582], ["Se", "8i", 0.2313, 0, 0.5382], ["Se", "8i", 0.2307, 0, 0.8723], ["Se", "8i", 0.2334, 0, 0.2054], ["Se", "8i", 0.2665, 0, 0.7113], ["Se", "8i", 0.2643, 0, 0.3768], ["Se", "8i", 0.2694, 0, 0.0452]], "relaxed_in": "r²SCAN", "starting_structure": "a guess, made by putting other elements into another crystal's structure, and relaxing or resizing it with learned potentials"}, "ground_state": {"method": "r²SCAN", "program": "dft", "energy_above_hull_meV_per_atom": 4, "band_gap_eV": 0.76, "magnetic_order": "ferromagnetic"}, "run_times": {"this_property": ["HSE06 single point with band energies, 2 runs (41 atoms, 9 k-points, bands at 3 k-points, spin-polarised): 3.4 to 3.6 min each on 32 vCPUs (Intel Xeon).", "PBEsol+U single point, 6 runs (41 atoms, 9 k-points, spin-polarised): 49 s to 2.5 min each on 4 vCPUs (Intel Xeon), summing to 12 min.", "PBEsol+U search for the lowest filling of the orbitals (41 atoms, 9 k-points, spin-polarised, light settings): 9.3 min on 4 vCPUs (Intel Xeon).", "Together these used 5.1 vCPU-hours."]}}